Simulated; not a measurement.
{"formula": "KY(SO4)2", "space_group": "R-3", "property": "band gap", "method": {"name": "HSE06, without phonons or spin–orbit coupling, but for the values that name the coupling", "program": "dft"}, "notes": ["HSE06's band edges were sought on its k-mesh, at points where the ground state's bands lie at or near their edges, and where its own levels pointed to a narrower gap. So a place that symmetry doesn't fix is usually taken from those bands, and is only rough.", "Coordinates of k are in the reciprocal axes of the conventional cell."], "caution": "The crystal's structure or ground state is in some doubt; see the notes after the results.", "values": {"band_gap_eV": 7.69, "gap_type": "indirect", "valence_top_at": "Γ", "conduction_bottom_at": "zone-boundary point k = (0, 0.5, 1)", "least_direct_gap_eV": 7.79, "least_direct_gap_at": "near k = (0.43, 0.08, 1.05)", "band_gap_with_spin_orbit_eV": 7.68}, "structure": {"cell": {"a": 5.096, "c": 22.953}, "sites": [["K", "3a", 0, 0, 0], ["Y", "3b", 0, 0, 0.5], ["S", "6c", 0, 0, 0.2482], ["O", "6c", 0, 0, 0.3111], ["O", "18f", 0.0158, 0.2811, 0.225]], "relaxed_in": "r²SCAN", "starting_structure": "a calculated one, made by putting other elements into a structure from the Materials Project or the Crystallography Open Database and relaxing it with the learned potential PET-OMat"}, "ground_state": {"method": "r²SCAN", "program": "dft", "energy_above_hull_meV_per_atom": 19, "band_gap_eV": 6.39, "magnetic_order": "none"}, "notes_on_the_results": {"notes": ["The gap with spin–orbit coupling is HSE06's, less the 0.01 eV that the coupling takes from the gap in r²SCAN on this structure.", "The remaining notes are on the crystal's structure and ground state.", "The crystal lies 19 meV per atom above another structure of this formula, one built by analogy with a form of KNdS₂O₈, in space group P-1."], "on_the_method": {"known_error": "In our tests on 19 crystals other than halides to which it gave over 6 eV, HSE06 missed the measured gap, mostly an edge of absorption, by 0.65 eV on average, and was usually too narrow."}}, "run_times": {"this_property": ["HSE06 single point with band energies (12 atoms, 32 k-points, bands at 1 k-point): 6 s on 16 vCPUs (Intel Xeon 6975P-C).", "r²SCAN+SOC single point with band energies (12 atoms, 64 k-points, with a search for the band edges over many further k-points): 10 s on 16 vCPUs (Intel Xeon).", "Together these used 4.3 vCPU-minutes.", "Of these, the runs added for a study of the band edges with spin–orbit coupling (methods run: r²SCAN+SOC) used 2.7 vCPU-minutes.", "A calculation may also rest on runs that weren't added for it."]}}